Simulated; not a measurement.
{"formula": "EuCuAs", "space_group": "P6_3/mmc", "property": "surface energy and work function", "of": {"face": "(1 0 -1 2)", "termination": "CuAs, with 2 Eu at 0.45 Å beneath it as cut"}, "method": {"name": "r²SCAN on a slab", "program": "dft", "known_error": "In our r²SCAN tests on four faces of Fe and Ni, work functions were 0.25 to 1.0 eV too low, and Fe's mean surface energy matched measurement; other magnets' are untested."}, "notes": ["The slab was started in the crystal's magnetic order, and no other was tried at the face.", "The surface stress is rough: in our test on one face of a metal, it went from 0.8 to 1.9 N/m with the mesh and the thickness.", "The moments are sizes, for each element's outermost atoms, however deep those lie. Each is within a sphere whose radius is about 0.4 of its atom's shortest bond, so a change in that bond at the face changes the value by that alone.", "The cut breaks 13.0 Eu–As (3.19 Å), 13.0 Eu–Cu (3.19 Å) and 4.3 Cu–As (2.42 Å) bonds per nm², for the two new faces together.", "The slab is bare and stoichiometric. A learned potential (PET-OMat) chose its cut and starting positions, from which r²SCAN relaxed it. A reconstruction may have been missed, and no other thickness was tried.", "The remaining notes are on the crystal's structure and ground state.", "r²SCAN puts Eu's filled 4f levels too high, which narrows the gap of a compound of divalent Eu or closes it, and its volume can be 5% too small.", "r²SCAN can choose the wrong magnetic order in a metal."], "values": {"surface_energy_J_per_m2": 0.91, "work_function_eV": 3.34, "tensile_surface_stress_averaged_over_directions_N_per_m": 0.3, "outer_atoms_move_out_from_slab_middle_A": {"Cu": -0.24, "As": -0.14}, "moment_within_spheres_of_topmost_atoms_μB": {"Eu": 6.84}, "their_moment_within_spheres_in_the_crystal_μB": {"Eu": 6.82}}, "structure": {"cell": {"a": 4.184, "c": 8.326}, "sites": [["Eu", "2a", 0, 0, 0], ["Cu", "2c", "1/3", "2/3", 0.25], ["As", "2d", "1/3", "2/3", 0.75]], "relaxed_in": "r²SCAN", "starting_structure": "a calculated one from the Materials Project", "slab": {"atoms": 24, "thickness_A": 10.9, "surface_cell": {"a": 4.18, "b": 11.04, "gamma": 90.0}}}, "ground_state": {"method": "r²SCAN", "program": "dft", "energy_above_hull_meV_per_atom": 0, "magnetic_order": "ferromagnetic"}, "run_times": {"this_property": ["The learned potential PET-OMat, first guess at the structure, which DFT may not use (6 atoms): 10 s on 4 vCPUs (AMD EPYC).", "The learned potential PET-OMat, screening and relaxations of candidate slabs, 3 runs (at most 96 atoms): from 29 s (1 face) to 2.9 min (13 faces) on 16 vCPUs (AMD EPYC), summing to 4.1 min.", "r²SCAN relaxation in a fixed cell, 4 runs (spin-polarised, cell with vacuum): from 94 s (24 atoms, 45 k-points, 4 steps) to 6.2 min (48 atoms, 20 k-points, 4 steps) on 16 vCPUs (Intel Xeon), summing to 15 min.", "r²SCAN single point, 6 runs (spin-polarised): from 61 s (12 atoms, 832 k-points) to 13 min (48 atoms, 42 k-points, cell with vacuum) on 16 vCPUs (Intel Xeon), summing to 31 min.", "r²SCAN single point, 2 runs (6 atoms, 1,560 k-points, spin-polarised): 4.9 to 5.7 min each on 4 vCPUs (Intel Xeon).", "Together these used 14 vCPU-hours.", "These runs were for 4 cuts of its faces together."]}}